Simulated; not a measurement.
{"formula": "La5InSn2", "space_group": "I4/mcm", "property": "Mössbauer parameters", "of": {"nucleus": "119Sn"}, "method": {"name": "r²SCAN", "program": "dft", "known_error": "These runs use the DFT code's usual PAW data, as the ground state did."}, "notes": ["The parameters are for atoms at rest. Velocities are for the γ ray of 23.87 keV. The splitting has the sign of eQVzz, for the excited level's tabulated quadrupole moment Q of −132 mb (Stone, IAEA, INDC(NDS)-0833, 2021).", "The hyperfine field rests on the calculated magnetic order, leaves out its orbital and dipolar parts, and isn't given as a value. At Sb in Pd₂MnSb it was 15% too large (Phys. Rev. C 13, OSTI 7362589).", "The isomer shift is against CaSnO₃ or SnO₂, from the density at the nucleus by a straight line that is fitted to the measured shifts of 27 sites. How well it ranks similar crystals hasn't been tested.", "Spin–orbit coupling is left out, which can move the gradients at and beside In and Sn. In our tests it moved some heavy elements' by next to nothing, and Bi's in Bi₂Se₃ by over half.", "The gradients are those of the magnetic state, whose order, uneven filling of the orbitals or slight distortion can give a site a gradient or an asymmetry that the structure's symmetry forbids.", "Where the asymmetry is near 1, the signs and Vzz's axis say little.", "The remaining notes are on the crystal's structure and ground state.", "r²SCAN can give a metal moments that are too large, or that the real one lacks, and can choose the wrong order."], "caution": "The crystal's structure or ground state is in some doubt; see the notes after the results.", "values": {"sites": {"Sn": {"isomer_shift_mm_per_s": 1.83, "quadrupole_splitting_mm_per_s": 0.69, "Vzz_1e21_V_per_m2": -7.5, "asymmetry": 0.85, "Vzz_axis": "at right angles to c", "contact_hyperfine_field_T": null}}}, "structure": {"cell": {"a": 12.853, "c": 6.41}, "sites": [["La", "4b", 0, 0.5, 0.25], ["La", "16k", 0.0864, 0.2191, 0], ["In", "4a", 0, 0, 0.25], ["Sn", "8h", 0.1598, 0.6598, 0]], "relaxed_in": "r²SCAN", "starting_structure": "a guess, made by putting other elements into another crystal's structure, and relaxing or resizing it with learned potentials"}, "ground_state": {"method": "r²SCAN", "program": "dft", "energy_above_hull_meV_per_atom": 0, "magnetic_order": "ferromagnetic", "kind_of_order_is_decided_in_this_method": false}, "notes_on_the_results": {"notes": ["At Sn the calculation gives a contact hyperfine field of +2.4 T, counted as positive along the crystal's net spin moment.", "By Löwdin's projections in the DFT code, Sn's valence shell holds 1.39 s and 3.17 p electrons, of which the p orbital along the axis of Vzz holds 1.05 electrons, and the two across it 1.06 each on average. These counts move charge from anions to cations, so they compare only between sites with like neighbours, and to about 0.03 electron. In our tests an imbalance of under 0.2 electron followed the gradient poorly. In a few test crystals an s electron was worth about +3.6 mm/s of shift, and a p electron −0.4.", "The remaining notes are on the crystal's structure and ground state.", "Learned potentials relaxed some other structures of this formula and put them higher, and DFT didn't calculate them, so one may still be lower.", "The magnetic order is undecided, since the lowest states are too close to rank with confidence."]}, "run_times": {"this_property": ["r²SCAN single point with electric field gradients (16 atoms, 360 k-points, spin-polarised): 6.1 min on 16 vCPUs (Intel Xeon).", "r²SCAN single point with electric field gradients on a coarser k-mesh as a check (16 atoms, 160 k-points, spin-polarised): 10 min on 4 vCPUs (Intel Xeon).", "r²SCAN single point, 2 runs (16 atoms, 160 k-points, spin-polarised): 78 s to 2.5 min each on 16 vCPUs (AMD EPYC).", "Together these used 3.3 vCPU-hours."]}}